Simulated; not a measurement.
{"formula": "TiW", "space_group": "Fd-3m", "property": "plasma frequency and Fermi velocity", "method": {"name": "r²SCAN", "program": "The DFT code and BoltzTraP2 26.3.1", "known_error": "In our tests on 28 metals, its plasma frequencies missed the measured ones by 13% in the median and were mostly too high, most of all in the magnets Fe and FeSn, at 1.7 and 2.6 times the measured."}, "notes": ["BoltzTraP2 interpolated the bands from 120 irreducible k-points. The sums over the Fermi surface are at 300 K, without spin–orbit coupling. The plasma frequency is Drude's, unscreened. All electrons are taken to have one mean free path λ, which isn't calculated. Correlations that make electrons heavier are left out.", "These are the figures of the magnetic order that is given, and can change much with that order.", "The remaining notes are on the crystal's structure and ground state.", "r²SCAN can give a metal moments that are too large, or that the real one lacks, and can choose the wrong order."], "structure": {"origin_choice": 2, "cell": {"a": 6.366}, "sites": [["Ti", "8a", 0.125, 0.125, 0.125], ["W", "8b", 0.375, 0.375, 0.375]], "relaxed_in": "r²SCAN", "starting_structure": "an ordered model of a disordered alloy, made by putting other elements into a structure from the Materials Project or the Crystallography Open Database and relaxing it with the learned potential PET-OMat"}, "values": {"plasma_frequency_eV": 6.43, "rms_fermi_velocity_1e5_m_per_s": 4.25, "resistivity_times_mean_free_path_1e-16_ohm_m2": 5.68, "spin_polarisation_of_current_percent": 19}, "ground_state": {"method": "r²SCAN", "program": "dft", "energy_above_hull_meV_per_atom": 36, "magnetic_order": "ferromagnetic"}, "notes_on_the_results": {"notes": ["The mean plasma frequency is 4.96 eV for the majority spin and 4.10 eV for the minority spin, which add in squares. In these sums the two spins have 0.53 and 0.88 states per eV and atom, with root-mean-square velocities of 5.34 and 3.43 × 10⁵ m/s. With one relaxation time, the current's spin polarisation is 19%, in favour of the majority spin."]}, "run_times": {"this_property": ["r²SCAN single point with band energies, 2 runs (4 atoms, 3,456 k-points, spin-polarised): 14 s (bands at 47 k-points) and 15 s (bands at 120 k-points) on 4 vCPUs (AMD EPYC).", "r²SCAN single point with band energies (4 atoms, 3,456 k-points, bands at 320 k-points, spin-polarised): 7 s on 16 vCPUs (AMD EPYC).", "BoltzTraP2, band interpolation and Boltzmann transport, 2 runs (4 atoms, 10 bands): 17 s (47 irreducible k-points) and 17 s (120 irreducible k-points) on 4 vCPUs (AMD EPYC).", "Together these used 6.1 vCPU-minutes."]}}